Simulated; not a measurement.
{"formula": "RbHgSbCl6", "space_group": "P312", "property": "effective masses", "method": {"name": "r²SCAN+rVV10 without spin–orbit coupling or phonons, as the bare bands' conductivity masses, averaged over each edge's carriers at 300 K", "program": "The DFT code and BoltzTraP2 26.3.1", "known_error": "We have no test on bands as narrow as its holes', whose masses depend strongly on the functional, and whose real carriers often hop as small polarons, while in our tests the electrons' masses of 12 semiconductors were 8% off HSE06's."}, "notes": ["A carrier's mass is the harmonic mean over directions.", "The distance to the next band is the least at one k-point, among the states within 0.1 eV of the edge.", "Coordinates of k are in the reciprocal axes of the conventional cell.", "The remaining notes are on the crystal's structure and ground state.", "The gap of a halide in r²SCAN+rVV10 is typically 25 to 35% too narrow, by our tests."], "caution": "Some of these results are doubtful; see the notes after them.", "values": {"electron_mass_mₑ": 1.1, "electron_masses_by_direction_mₑ": {"in the ab plane": 1.1, "along c": 1.1}, "electron_density_of_states_mass_mₑ": 1.0, "effective_density_of_conduction_states_at_300_K_per_cm3": 2.7e+19, "conduction_bottom_at": "Γ", "distance_to_the_next_conduction_band_eV": 1.14, "hole_mass_mₑ": 11, "hole_masses_by_direction_mₑ": {"in the ab plane": 18, "along c": 6.5}, "hole_density_of_states_mass_mₑ": 15, "effective_density_of_valence_states_at_300_K_per_cm3": 1.5e+21, "valence_top_at": "A", "distance_to_the_next_valence_band_eV": 0.73}, "structure": {"cell": {"a": 6.952, "c": 6.894}, "sites": [["Rb", "1a", 0, 0, 0], ["Hg", "1d", "1/3", "2/3", 0.5], ["Sb", "1f", "2/3", "1/3", 0.5], ["Cl", "6l", 0.377, 0.0013, 0.2762]], "relaxed_in": "r²SCAN+rVV10", "starting_structure": "a calculated one from the Alexandria database"}, "ground_state": {"method": "r²SCAN+rVV10", "program": "dft", "energy_above_hull_meV_per_atom": 61, "magnetic_order": "none"}, "notes_on_the_results": {"notes": ["HSE06 puts the valence top near k = (0.67, −0.33, 0.26), so the holes' masses may differ from these."]}, "run_times": {"this_property": ["r²SCAN+rVV10 single point with band energies, 2 runs (9 atoms, 4×4×4 k-mesh): 15 s (bands at 34 k-points) and 15 s (bands at 18 k-points) on 4 vCPUs (Intel Xeon).", "r²SCAN+rVV10 single point with band energies, 3 runs (9 atoms, 4×4×4 k-mesh): from 12 s (bands at 157 k-points) to 25 s (bands at 320 k-points) on 16 vCPUs (Intel Xeon), summing to 59 s.", "BoltzTraP2, band interpolation and Boltzmann transport (9 atoms, 2 bands, 169 irreducible k-points): 2 s on 4 vCPUs (AMD EPYC).", "Together these used 18 vCPU-minutes."]}}